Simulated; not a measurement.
{"formula": "YAl3N4", "space_group": "Cm", "property": "point defect", "of": {"defect": "Al on N's site", "site": ["N", "2a", 0.5733, 0, 0.2668]}, "method": {"name": "r²SCAN supercell at one k-point, searched from several starting structures in PBEsol, corrected for its size, and set against HSE06's band edges", "program": "VASP 6.6.1, with our DFT code for the band edges and the permittivity, and pydefect 0.10.1 for the correction", "known_error": "This sort of defect wasn't checked systematically, but donors' levels deeper than 0.1 eV were 0.4 eV from measured ones on average, and anion vacancies' 0.6 eV; formation energies were 0.5 eV off for Schottky and Frenkel pairs, nearly all in halides, and a like calculation of neutral oxygen vacancies was 0.8 eV off."}, "notes": ["The remaining notes are on the crystal's structure and ground state.", "The gap in r²SCAN is typically 20 to 30% too narrow, by our tests."], "caution": "Some of these results are doubtful; see the notes after them.", "values": {"stable_charges": null, "transition_levels": null, "formation_energy_with_fermi_level_at_valence_band_top_eV": null, "formation_energy_with_fermi_level_in_mid_gap_eV": null}, "structure": {"cell": {"a": 11.845, "b": 3.27, "c": 5.734, "beta": 118.32}, "sites": [["Y", "2a", 0, 0, 0], ["Al", "2a", 0.236, 0, 0.8851], ["Al", "2a", 0.4981, 0, 0.4855], ["Al", "2a", 0.7509, 0, 0.4139], ["N", "2a", 0.0531, 0, 0.6809], ["N", "2a", 0.3038, 0, 0.2897], ["N", "2a", 0.5733, 0, 0.2668], ["N", "2a", 0.7878, 0, 0.784]], "relaxed_in": "r²SCAN", "starting_structure": "an ordered model of a disordered alloy, made by putting other elements into a structure from the Materials Project or the Crystallography Open Database and relaxing it with the learned potential PET-OMat"}, "ground_state": {"method": "r²SCAN", "program": "our DFT code", "energy_above_hull_meV_per_atom": 276, "magnetic_order": "none"}, "notes_on_the_results": {"notes": ["Charges from +4 to −2 were calculated, in a supercell of 72 atoms whose images lie 9.8 Å apart. There, at one mean-value k-point, away from Γ, VASP relaxed 132 defect structures with PBEsol, and then, with r²SCAN, the best at each charge that the defect held. A relaxation stops, often at its first step in the second functional, once it is predicted to gain under 4 meV more in the first or 8 meV in the second, and that gain is counted. One that runs out of steps may have up to 50 meV left. The size correction (after Kumagai and Oba) uses a static permittivity of 9.6 to 11.5 by axis. Each of three sites of N had its own search through the charges. The numbers here are for the site N3, on which the defect costs least in r²SCAN, to within 0.05 eV, at a charge of +2. Of the four sites that N has, only three were calculated.", "The band edges are HSE06's, by our DFT code, 3.7 eV apart. Aligned by the mean electrostatic potential, HSE06's valence-band top lies 0.68 eV below r²SCAN's, and its conduction-band bottom 0.03 eV above r²SCAN's, whose gap is 3.00 eV with the supercell's settings. Unless it is said below, a deep level stays put while those edges move, so its depth changes by that edge's shift.", "The defect's levels aren't settled, since at a charge of −2 the whole cell rearranged. Started from the same rearrangement, the perfect supercell gains nothing that matters in PBEsol, so the rearrangement is the defect's own, and reaches too far for this cell.", "The study goes on without counting those runs of the defect, so none of the numbers below is settled. That leaves no calculated state at a charge of −2, though one there may be stable. It may lie far lower, so any formation energy below may be far too high, and any charge beyond those that were calculated is a guess. As the Fermi level rises through the gap, the defect's charge goes from +4 to +3, then +2, then +1, then 0, then −1. (+4/+3) lies 1.33 eV above the valence-band top and 2.38 eV below the conduction-band bottom. (+3/+2) lies 2.14 eV above the valence-band top and 1.57 eV below the conduction-band bottom. (+2/+1) lies 3.08 eV above the valence-band top and 0.62 eV below the conduction-band bottom: its electron traps itself on a single Y (one with 4 N neighbours). That comes from the closed shell's own orbital, counted from the band edge, which avoids the self-interaction that spreads such a carrier. This level moves with that edge, so HSE06's shift is no part of its depth. In our tests an electron that spreads this far over its neighbours came out up to 1 eV deeper than in HSE06, where that charge often wasn't stable. (+1/0) isn't settled: it comes out 3.16 eV above the valence-band top and 0.55 eV below the conduction-band bottom, but would move towards the trapped electron's level by as much as that one is too deep. The crossing (+2/0) doesn't depend on that, and lies 3.12 eV above the valence-band top. (0/−1) lies 3.65 eV above the valence-band top and 0.06 eV below the conduction-band bottom.", "At a charge of −1, with one unpaired electron and 59% of the atoms' spin on one Al, one Y and three N, it has 3 N at 1.91 to 1.98 Å, where N had 2 Al at 1.85 Å and 2 Y at 2.12 Å, and lies 1.6 Å off the site, and one Al atom has moved 1.4 Å away from the defect's site. At a charge of 0, it has 3 N at 1.91 to 1.95 Å, where N had 2 Al at 1.85 Å and 2 Y at 2.12 Å, and lies 1.5 Å off the site, and one Al atom has moved 1.3 Å off its site. At a charge of +2, it has 3 N at 1.84 to 1.95 Å, where N had 2 Al at 1.85 Å and 2 Y at 2.12 Å, and lies 2.6 Å off the site, and one Al atom has moved 1.6 Å away from the defect's site. At a charge of +3, with one unpaired electron and 64% of the atoms' spin on two Y, it has 3 N at 1.85 to 1.93 Å, where N had 2 Al at 1.85 Å and 2 Y at 2.12 Å, and lies 2.6 Å off the site, and one Al atom has moved 1.7 Å away from the defect's site. At a charge of +4, it has 3 N at 1.85 to 1.92 Å, where N had 2 Al at 1.85 Å and 2 Y at 2.12 Å, and lies 2.6 Å off the site, and one Al atom has moved 1.7 Å away from the defect's site. At a charge of +1 the defect has the trapped electron. 44% of its orbital is on one Y, with 28% in all on two more Y nearby. The first Y's 4 bonds to N, of 2.18 Å, change by between −0.02 and +0.11 Å.", "Formation energy, not settled: 0.87 eV with the Fermi level in mid-gap (−6.02 eV at the valence-band top and 3.63 eV at the conduction-band bottom), under the conditions of growth that favour the defect most, with chemical potentials, counted from the elements at 0 K, of −0.36 eV for Al and −2.90 eV for N, in equilibrium with solid AlN from the Materials Project and solid YAl₂ from the Materials Project. Under the conditions that favour it least, it costs 3.74 eV more. Where the energy is below zero, the defect would form until it had moved the Fermi level. These energies put the crystal 276 meV per atom above its competing phases of other formulas, so it is taken as level with them, which narrows the chemical potentials' range or fixes them.", "At a charge of +2 the defect can capture a hole from the valence-band top, which frees 2.14 eV. Its luminescence isn't settled, since its levels aren't, so these numbers are only for information. The atoms then move, by 2.3 amu^½ Å in mass-weighted distance, and give 0.72 eV to phonons, so the emission peaks at 1.42 eV. Of that relaxation, 0.22 eV is the correction for the cell's size, mostly for the ions' polarisation beyond it. The motion and its forces are only those within the cell. By the forces that set off that motion, the phonons' mean energy is 54 meV, and so the Huang–Rhys factor is 13. That makes the band 0.46 eV wide at half its height in the cold, and 0.52 eV at 300 K. The two states' parabolas cross 0.71 eV up, which is the classical barrier to capture without light. Any error in HSE06's gap passes into these energies.", "At a charge of −2 at least one starting structure didn't settle, or rearranged the whole cell, and is left out.", "The levels on the other sites are only for information, and are from r²SCAN's energies, counted from HSE06's valence-band top. On N2 it costs 0.24 eV more in mid-gap, and has (+4/+3) at 2.18 eV; (+3/+1) at 2.52 eV; (+1/0) at 2.56 eV; (0/−1) at 2.73 eV; (−1/−2) at 3.36 eV. On N1 it costs 1.68 eV more in mid-gap, and has (+4/+3) at 1.77 eV; (+3/+2) at 2.12 eV; (+2/+1) at 2.36 eV; (+1/0) at 2.93 eV; (0/−1) at 3.70 eV, though that isn't settled. On N1 the levels aren't settled, since at a charge of +4 and 0 the whole cell rearranged. Started from the same rearrangement, the perfect supercell gains nothing that matters in PBEsol, so the rearrangement is the defect's own, and reaches too far for this cell. So a lower state on another site may have been missed.", "These further numbers aren't settled. A state at a charge of −2 isn't counted, since the whole cell rearranged. If it is counted, then by r²SCAN's own states, at +4, +3, +2, +1, 0, −1 and −2, without the trapped one, (0/−2) lies 0.44 eV below the conduction-band bottom.", "No charge more positive than +4 was calculated, though it may reach one, so a level may be missing, and the formation energy too high. At a charge of +2, +3 and +4 it has moved so far that it is really an interstitial beside a vacancy. Only the nearest neighbours are listed, so longer bonds may be left out. An element's sites are numbered in the order in which the structure lists them."]}, "run_times": {"this_property": ["Our DFT code, r²SCAN single point (8 atoms, 96 k-points): 4 s on 4 vCPUs (AMD EPYC).", "Our DFT code, HSE06 single point with band energies (8 atoms, 108 k-points, bands at 3 k-points): 39 s on 16 vCPUs (AMD EPYC).", "Our DFT code, r²SCAN single point with band energies (8 atoms, 225 k-points, bands at 4 k-points): 8 s on 4 vCPUs (AMD EPYC).", "Our DFT code, r²SCAN DFPT Γ-point phonons, permittivity and Born charges with their ground state (8 atoms, 96 k-points, further k-points of its own for the field's response): 10 s on 16 vCPUs (AMD EPYC).", "pydefect, finite-size charge corrections, 128 runs: 2 to 4 s each on 4 vCPUs, summing to 4.8 min.", "Its runs, timed or not, include those on the perfect crystal, and any on an element, but not those behind its hull of competing phases."]}}